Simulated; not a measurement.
{"series": "Core levels after adsorption of water and the alcohols, ROH, on α-cristobalite SiO₂(101) with 4.9 single silanols per nm²", "what_changes": "the group R", "about": "These values are gathered from the members' own records, and the series may have further members that aren't given here. A pair of members is compared in the methods that have both. The methods disagree on it if two put it in opposite orders, each by more than any stated margin, and it's otherwise too close to tell if one is within that margin. Signs are counted likewise. A percentage is null where the mean size is within the margin. Agreement between methods doesn't show that they're right.", "quantities": [{"quantity": "O 1s binding energy from the clean face's vacuum level, in eV", "methods_and_checks": ["Plane-wave PAW DFT in VASP 6.6.1, as the difference of total energies with and without a core hole, corrected on a surface for the hole's periodic images. Each functional takes the same structure, which r²SCAN+rVV10 in our DFT code relaxed, mostly from a learned potential's proposal. Each element's binding energies are tied to one measured line, so the functionals' agreement on their size shows little, and it's their changes between members that test them. The runs have a frozen core, and on our test molecules r²SCAN's 2p shifts of Al, Si, P and S were on average 6 to 7% larger than all-electron PySCF's, by up to 0.6 eV, and some metals' were off by as large a share or more. A small shift whose initial- and final-state parts nearly cancel can be off by a larger one. A member with unlike atoms of an element gives the sort that its note names. Unless the quantity names an element, that atom can be of another element from one member to the next, as the one that binds comes first. Outside metals each face has its own zero, its vacuum level, so a change of binding energy between faces includes that of their potentials, and spectra wouldn't show it as it stands. Members can differ in their site and coverage, and their own records have the known errors."], "members": [{"member": "H2O", "note": "1s of O in H2O (which has no bond to the surface), bonded to 2 H; its sort is unchecked against measurements", "r²SCAN": 539.8, "HSE06": 539.79, "PBEsol": 539.76}, {"member": "MeOH", "note": "1s of O in MeOH (which has no bond to the surface), bonded to H and C; its sort is unchecked against measurements", "r²SCAN": 539.13, "HSE06": 539.12, "PBEsol": 539.18}, {"member": "EtOH", "note": "1s of O in EtOH (which has no bond to the surface), bonded to H and C; its sort is unchecked against measurements", "r²SCAN": 538.91, "HSE06": 538.92, "PBEsol": 538.97}, {"member": "iPrOH", "note": "1s of O in iPrOH (which has no bond to the surface), bonded to H and C; its sort is unchecked against measurements", "r²SCAN": 538.63, "HSE06": 538.62, "PBEsol": 538.68}, {"member": "BuOH", "note": "1s of O in BuOH (which has no bond to the surface), bonded to H and C; its sort is unchecked against measurements", "r²SCAN": 538.77, "HSE06": 538.76, "PBEsol": 538.82}, {"member": "tBuOH", "note": "1s of O in tBuOH (which has no bond to the surface), bonded to H and C; its sort is unchecked against measurements", "r²SCAN": 538.44, "HSE06": 538.44, "PBEsol": 538.5}], "agreement": {"margin": 0.1, "all methods": {"on_each_member's_sign": {"agree": 6, "disagree": 0}, "on_each_pair's_order": {"agree": 15, "disagree": 0}}, "HSE06 against r²SCAN": {"on_each_member's_sign": {"agree": 6, "disagree": 0}, "on_each_pair's_order": {"agree": 15, "disagree": 0}, "mean_difference": -0.005, "mean_absolute_difference_as_percent_of_the_mean_size": 0.0, "mean_absolute_difference_in_changes_between_members_as_percent_of_their_mean_size": 1.5}, "PBEsol against r²SCAN": {"on_each_member's_sign": {"agree": 6, "disagree": 0}, "on_each_pair's_order": {"agree": 15, "disagree": 0}, "mean_difference": 0.0383, "mean_absolute_difference_as_percent_of_the_mean_size": 0.0, "mean_absolute_difference_in_changes_between_members_as_percent_of_their_mean_size": 6.3}}}, {"quantity": "shift of the named atom's line from the free molecule's, in eV", "methods_and_checks": ["Plane-wave PAW DFT in VASP 6.6.1, as the difference of total energies with and without a core hole, corrected on a surface for the hole's periodic images. Each functional takes the same structure, which r²SCAN+rVV10 in our DFT code relaxed, mostly from a learned potential's proposal. Each element's binding energies are tied to one measured line, so the functionals' agreement on their size shows little, and it's their changes between members that test them. The runs have a frozen core, and on our test molecules r²SCAN's 2p shifts of Al, Si, P and S were on average 6 to 7% larger than all-electron PySCF's, by up to 0.6 eV, and some metals' were off by as large a share or more. A small shift whose initial- and final-state parts nearly cancel can be off by a larger one. A member with unlike atoms of an element gives the sort that its note names. Unless the quantity names an element, that atom can be of another element from one member to the next, as the one that binds comes first. Outside metals each face has its own zero, its vacuum level, so a change of binding energy between faces includes that of their potentials, and spectra wouldn't show it as it stands. Members can differ in their site and coverage, and their own records have the known errors."], "members": [{"member": "H2O", "note": "1s of O in H2O (which has no bond to the surface), bonded to 2 H; counted from free H2O's O bonded to 2 H; its sort is unchecked against measurements", "r²SCAN": -0.1, "HSE06": -0.11, "PBEsol": -0.14}, {"member": "MeOH", "note": "1s of O in MeOH (which has no bond to the surface), bonded to H and C; counted from free MeOH's O bonded to H and C; its sort is unchecked against measurements", "r²SCAN": 0.02, "HSE06": 0.02, "PBEsol": 0.0}, {"member": "EtOH", "note": "1s of O in EtOH (which has no bond to the surface), bonded to H and C; counted from free EtOH's O bonded to H and C; its sort is unchecked against measurements", "r²SCAN": 0.15, "HSE06": 0.16, "PBEsol": 0.14}, {"member": "iPrOH", "note": "1s of O in iPrOH (which has no bond to the surface), bonded to H and C; counted from free iPrOH's O bonded to H and C; its sort is unchecked against measurements", "r²SCAN": 0.13, "HSE06": 0.13, "PBEsol": 0.12}, {"member": "BuOH", "note": "1s of O in BuOH (which has no bond to the surface), bonded to H and C; counted from free BuOH's O bonded to H and C; its sort is unchecked against measurements", "r²SCAN": 0.13, "HSE06": 0.13, "PBEsol": 0.11}, {"member": "tBuOH", "note": "1s of O in tBuOH (which has no bond to the surface), bonded to H and C; counted from free tBuOH's O bonded to H and C; its sort is unchecked against measurements", "r²SCAN": 0.16, "HSE06": 0.17, "PBEsol": 0.16}], "agreement": {"margin": 0.1, "all methods": {"on_each_member's_sign": {"agree": 4, "disagree": 0, "too_close_to_tell": 2}, "on_each_pair's_order": {"agree": 9, "disagree": 0, "too_close_to_tell": 6}}, "HSE06 against r²SCAN": {"on_each_member's_sign": {"agree": 4, "disagree": 0, "too_close_to_tell": 2}, "on_each_pair's_order": {"agree": 9, "disagree": 0, "too_close_to_tell": 6}, "mean_difference": 0.00167, "mean_absolute_difference_as_percent_of_the_mean_size": 4.3, "mean_absolute_difference_in_changes_between_members_as_percent_of_their_mean_size": 7.7}, "PBEsol against r²SCAN": {"on_each_member's_sign": {"agree": 4, "disagree": 0, "too_close_to_tell": 2}, "on_each_pair's_order": {"agree": 9, "disagree": 0, "too_close_to_tell": 6}, "mean_difference": -0.0167, "mean_absolute_difference_as_percent_of_the_mean_size": 14.5, "mean_absolute_difference_in_changes_between_members_as_percent_of_their_mean_size": 14.2}}}, {"quantity": "C 1s binding energy from the clean face's vacuum level, in eV", "methods_and_checks": ["Plane-wave PAW DFT in VASP 6.6.1, as the difference of total energies with and without a core hole, corrected on a surface for the hole's periodic images. Each functional takes the same structure, which r²SCAN+rVV10 in our DFT code relaxed, mostly from a learned potential's proposal. Each element's binding energies are tied to one measured line, so the functionals' agreement on their size shows little, and it's their changes between members that test them. The runs have a frozen core, and on our test molecules r²SCAN's 2p shifts of Al, Si, P and S were on average 6 to 7% larger than all-electron PySCF's, by up to 0.6 eV, and some metals' were off by as large a share or more. A small shift whose initial- and final-state parts nearly cancel can be off by a larger one. A member with unlike atoms of an element gives the sort that its note names. Unless the quantity names an element, that atom can be of another element from one member to the next, as the one that binds comes first. Outside metals each face has its own zero, its vacuum level, so a change of binding energy between faces includes that of their potentials, and spectra wouldn't show it as it stands. Members can differ in their site and coverage, and their own records have the known errors."], "members": [{"member": "MeOH", "note": "1s of C in MeOH (which has no bond to the surface), bonded to 3 H and O; its sort is unchecked against measurements", "r²SCAN": 292.7, "HSE06": 292.73, "PBEsol": 292.64}, {"member": "EtOH", "note": "1s of C in EtOH (which has no bond to the surface), bonded to 2 H, O and C; its sort is unchecked against measurements", "r²SCAN": 292.6, "HSE06": 292.64, "PBEsol": 292.57}, {"member": "iPrOH", "note": "1s of C in iPrOH (which has no bond to the surface), bonded to H, O and 2 C; its sort is unchecked against measurements", "r²SCAN": 292.51, "HSE06": 292.57, "PBEsol": 292.53}, {"member": "BuOH", "note": "1s of C in BuOH (which has no bond to the surface), bonded to 2 H, O and C; its sort is unchecked against measurements", "r²SCAN": 292.27, "HSE06": 292.32, "PBEsol": 292.24}, {"member": "tBuOH", "note": "1s of C in tBuOH (which has no bond to the surface), bonded to O and 3 C; its sort is unchecked against measurements", "r²SCAN": 292.47, "HSE06": 292.56, "PBEsol": 292.54}], "agreement": {"margin": 0.1, "all methods": {"on_each_member's_sign": {"agree": 5, "disagree": 0}, "on_each_pair's_order": {"agree": 5, "disagree": 0, "too_close_to_tell": 5}}, "HSE06 against r²SCAN": {"on_each_member's_sign": {"agree": 5, "disagree": 0}, "on_each_pair's_order": {"agree": 6, "disagree": 0, "too_close_to_tell": 4}, "mean_difference": 0.054, "mean_absolute_difference_as_percent_of_the_mean_size": 0.0, "mean_absolute_difference_in_changes_between_members_as_percent_of_their_mean_size": 14.1}, "PBEsol against r²SCAN": {"on_each_member's_sign": {"agree": 5, "disagree": 0}, "on_each_pair's_order": {"agree": 5, "disagree": 0, "too_close_to_tell": 5}, "mean_difference": -0.006, "mean_absolute_difference_as_percent_of_the_mean_size": 0.0, "mean_absolute_difference_in_changes_between_members_as_percent_of_their_mean_size": 31.3}}}]}